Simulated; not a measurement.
{"formula": "MoI2", "space_group": "Cmce", "property": "relaxed structure and ground state", "method": {"name": "rVV10", "program": "VASP 6.6.1", "in_general": "The crystal is relaxed with density functional theory in VASP, a plane-wave PAW code, using rVV10, a nonlocal van der Waals functional, with spin. DFT starts from a learned potential's guess (PET-MAD or PET-OMat) where that lies near the starting structure, and from the starting structure too where the guess goes far. A few collinear magnetic orders are tried wherever a moment survives, and the relaxation keeps the starting symmetry unless such an order lowers it. All this is at 0 K, for perfectly ordered crystals, without zero-point energy, spin–orbit coupling or a Hubbard U. VASP gives the energies, forces and stresses, and our own optimiser moves the atoms and the cell, with the stress corrected for the finite cutoff.", "caveats": ["Spin–orbit coupling, which is left out, may narrow this gap. In our tests on 207 iodides, pooled over methods from PBE and r²SCAN to hybrids and G₀W₀, it took 0.2 eV off the gap in the median, and up to 0.5."]}, "structure": {"cell": {"a": 15.761, "b": 12.732, "c": 12.734}, "sites": [["Mo", "8d", 0.1208, 0, 0], ["Mo", "8f", 0, 0.0647, 0.1354], ["Mo", "8f", 0, 0.1356, 0.9356], ["I", "8d", 0.3023, 0, 0], ["I", "8f", 0, 0.1492, 0.3508], ["I", "16g", 0.1262, 0.075, 0.7898], ["I", "16g", 0.1272, 0.2101, 0.0749]], "relaxed_in": "rVV10", "starting_structure": "a measured one from the Crystallography Open Database", "before_relaxation": {"space_group": "Cmce", "cell": {"a": 15.803, "b": 12.562, "c": 12.562}, "sites": [["Mo", "8d", 0.1193, 0, 0], ["Mo", "8f", 0, 0.0654, 0.1356], ["Mo", "8f", 0, 0.1357, 0.9347], ["I", "8d", 0.2968, 0, 0], ["I", "8f", 0, 0.1505, 0.3492], ["I", "16g", 0.1233, 0.0736, 0.7915], ["I", "16g", 0.1237, 0.2086, 0.0733]]}}, "values": {"volume_Å3_per_atom": 35.49, "density_g_per_cm3": 5.45, "formation_energy_eV_per_atom": -0.297, "band_gap_eV": 1.52, "least_direct_gap_eV": 1.52, "magnetic_order": "none"}, "measured": ["Measured at an unlisted temperature: a = 15.803 Å, b = 12.562 Å and c = 12.562 Å (Zhurnal Neorganicheskoi Khimii 26, 1964, 1981; COD 1529547). The relaxed volume is 2.5% larger. In the measured cell, the relaxed fractional coordinates put every atom within 0.09 Å of its measured place."], "notes_on_the_results": {"notes": ["Relaxed MoI₂: space group Cmce, 36 atoms in the primitive cell, 35.49 Å³ per atom, 5.45 g/cm³", "Neighbours: Mo1, Mo2 and Mo3 have 4 Mo at 2.70 to 2.71 Å and 5 I at 2.83 to 2.95 Å. I1 has 1 Mo at 2.86 Å. I2 has 2 Mo at 2.94 and 2.95 Å (133° apart). I3 and I4 have 3 Mo at 2.83 to 2.84 Å.", "The strongest bonds, judged by their lengths, form layers, and the shortest contact between those is I–I at 3.97 Å.", "DFT ends in this structure both from the starting structure and from a learned potential's guess.", "Formation energy: −0.297 eV per atom, from bcc Mo (space group Im-3m) and solid I₂ (space group Cmce).", "Magnetism: no moments survive from a start with parallel spins.", "Band gap (rVV10): 1.52 eV, direct, at the zone-boundary point k = (0.5, 0.5, 0.5). The valence bands are as high at a point near k = (0, 0.5, 0.33), to within 0.01 eV. Spin–orbit coupling, which is left out, may narrow this gap. In our tests on 207 iodides, pooled over methods from PBE and r²SCAN to hybrids and G₀W₀, it took 0.2 eV off the gap in the median, and up to 0.5. Here k is in the reciprocal axes of the conventional cell."]}, "run_times": {"this_calculation": ["The learned potential PET-MAD, first guess at the structure, which DFT may not use (36 atoms): 13 s on 4 vCPUs (Intel Xeon).", "VASP, rVV10 single point, 2 runs (36 atoms, 4 k-points, spin-polarised, light settings): 3.7 to 5.7 min each on 32 vCPUs.", "The learned potential PET-OMat, finite-difference Hessian to precondition DFT's relaxation, 3 runs (36 atoms): 10 to 11 s each on 4 vCPUs, summing to 31 s.", "VASP, rVV10 relaxation, 3 runs (36 atoms): from 12 min (4 k-points, 4 steps) to 27 min (4 k-points, 9 steps) on 32 vCPUs (AMD EPYC), summing to 58 min.", "VASP, rVV10 single point with band energies (36 atoms, 8 k-points, bands at 51 k-points): 25 min on 32 vCPUs (AMD EPYC).", "Together these used 49 vCPU-hours."]}}